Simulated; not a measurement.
{"material": "amorphous Al₂Ti₂O₇ on SiGe", "family": "amorphous insulators on silicon, germanium and other cubic channels", "design": {"channel": "SiGe", "host": "Al", "guest": "Ti", "share": 0.5, "nitrogen": 0}, "what": "one periodic stack of amorphous Al₂Ti₂O₇ and SiGe(001), with two interfaces", "formula": "Al24Ti24Ge44O100Si44", "method": "A stack is periodic, with two abrupt interfaces on SiGe(001), and has no native oxide, interlayer, hydrogen or fixed charge. The insulator has just enough extra anions to take the electrons of the faces' cut bonds. The channel is an unstrained, ordered cell of eight atoms, and not a random alloy. The insulator was melted and quenched between the faces by the learned potential PET-MAD, with every mass set to 25 u, under restraints that keep the channel whole, its back bonds free of anions, the anions apart and the film unpolarised. Then r²SCAN relaxed it for up to about eight steps at one k-point, with the channel's inner planes held, and lined up the two sides by the potentials at their atoms. The insulator's edges are medians over 6 cells of the glass alone, which PET-MAD quenched and r²SCAN relaxed. They are from PBE0 with 1/ε∞ of exact exchange, in one snapshot of PET-MAD's zero-point and 300 K vibrations. The channel's edges are HSE06's at r²SCAN's lattice, with the valence edge raised as spin–orbit coupling raises r²SCAN's. The code is our DFT code, but for the channel's lattice and spin–orbit shift and the glass's ε∞, which are VASP's.", "check_against_measurements": {"summary": "This method failed its check, against internal photoemission from one group on 12 channels and photoemission from seven groups on silicon. Between channels, a change in the insulator's conduction edge over the channel's valence edge was 0.68 eV off (root mean square), where 0.5 was allowed and predicting no change gives 0.70. A change of insulator was 0.69 eV off for electrons, against 0.64, and 0.87 for holes, against 0.92. Without silica, both were about twice as far off as predicting no change. Against internal photoemission, the conduction edges of insulators other than silica lay 0.5 eV too low on silicon, on average, and 0.5 eV too high on germanium. Barriers for holes were 0.7 eV too high on average, and Al₂O₃'s and HfO₂'s on silicon 0.9 to 2.3 eV too high. Nine of the alloy channels weren't compared, SiGe among them. The channel's gap, which the barrier for electrons subtracts, is unchecked, as are the density, the permittivity and the bonds.", "properties": {}}, "caveats": ["The potential feels no long-range field, and it sets where the ions near the interface end up, and so the interface's dipole. Melting eight pairs again in r²SCAN moved their mean barriers by up to 0.7 eV, and the standard errors leave that out.", "A stack has a gap if r²SCAN gives it over 0.3 eV at its one k-point. The others are averaged in, and the mean is unsound if they are the majority.", "By our own rule, a cell is partly crystallised if its cations' strongest Bragg peak is over half a perfect crystal's. Glassy ones have 0.15 to 0.4 of it, and some lie between.", "The hybrid's gaps of these glasses can miss those of real films by about 2 eV either way. Silica's is 9.9 eV against a measured 8.9 (Afanas'ev and Stesmans, 2000)."], "this_stack": {"electron_barrier_ev": 0.651, "hole_barrier_ev": 4.039, "r2scan_gap_at_one_k_point_ev": 0.163}, "mean_of_all_stacks": {"electron_barrier_ev": 1.035, "hole_barrier_ev": 3.654, "percent_with_a_gap": 80.0}, "partly_crystallised": false, "strongest_bragg_peak_of_the_cations": 0.183, "mean_atom_of_the_channel_faces": {"bonds_to_insulator_anions": 2.125, "bonds_to_insulator_cations": 0.125, "bonds_along_the_face": 0.0, "share_with_under_four_bonds": 0.0}, "largest_force_left_ev_angstrom": 0.075, "quench_ps": 14.4, "structure_from_learned_potential": {"lattice_angstrom": [[11.106, 0.0, 0.0], [0.0, 11.106, 0.0], [0.0, 0.0, 30.871]], "sites_fractional": [["Si", 0.0238, 0.0196, 0.4472], ["Ge", 0.2394, 0.2273, 0.4467], ["Si", 0.0212, 0.5144, 0.4498], ["Ge", 0.2251, 0.7226, 0.4471], ["Si", 0.5201, 0.0265, 0.4552], ["Ge", 0.7221, 0.2429, 0.4535], ["Si", 0.5267, 0.5233, 0.4547], ["Ge", 0.7435, 0.7393, 0.4562], ["Si", 0.1235, 0.3759, 0.4051], ["Ge", 0.3867, 0.119, 0.4038], ["Si", 0.1196, 0.8732, 0.4033], ["Ge", 0.3821, 0.6187, 0.4069], ["Si", 0.6142, 0.3789, 0.4059], ["Ge", 0.8749, 0.1296, 0.4082], ["Si", 0.6222, 0.8797, 0.4108], ["Ge", 0.8814, 0.6265, 0.4069], ["Si", 0.0008, 0.2502, 0.361], ["Ge", 0.2493, 0.9983, 0.3599], ["Si", 0.9999, 0.7491, 0.3595], ["Ge", 0.2505, 0.4996, 0.3605], ["Si", 0.5022, 0.2513, 0.3597], ["Ge", 0.7467, 0.0008, 0.3627], ["Si", 0.5038, 0.752, 0.3627], ["Ge", 0.7479, 0.5009, 0.3618], ["Si", 0.1223, 0.125, 0.3148], ["Ge", 0.3778, 0.375, 0.3148], ["Si", 0.1223, 0.625, 0.3148], ["Ge", 0.3778, 0.875, 0.3148], ["Si", 0.6223, 0.125, 0.3148], ["Ge", 0.8778, 0.375, 0.3148], ["Si", 0.6223, 0.625, 0.3148], ["Ge", 0.8778, 0.875, 0.3148], ["Si", 0.0027, 0.0, 0.2698], ["Ge", 0.2472, 0.25, 0.2698], ["Si", 0.0027, 0.5, 0.2698], ["Ge", 0.2472, 0.75, 0.2698], ["Si", 0.5027, 0.0, 0.2698], ["Ge", 0.7472, 0.25, 0.2698], ["Si", 0.5027, 0.5, 0.2698], ["Ge", 0.7472, 0.75, 0.2698], ["Si", 0.1223, 0.375, 0.2248], ["Ge", 0.3778, 0.125, 0.2248], ["Si", 0.1223, 0.875, 0.2248], ["Ge", 0.3778, 0.625, 0.2248], ["Si", 0.6223, 0.375, 0.2248], ["Ge", 0.8778, 0.125, 0.2248], ["Si", 0.6223, 0.875, 0.2248], ["Ge", 0.8778, 0.625, 0.2248], ["Si", 0.0027, 0.25, 0.1799], ["Ge", 0.2472, 0.0, 0.1799], ["Si", 0.0027, 0.75, 0.1799], ["Ge", 0.2472, 0.5, 0.1799], ["Si", 0.5027, 0.25, 0.1799], ["Ge", 0.7472, 0.0, 0.1799], ["Si", 0.5027, 0.75, 0.1799], ["Ge", 0.7472, 0.5, 0.1799], ["Si", 0.1223, 0.125, 0.1349], ["Ge", 0.3778, 0.375, 0.1349], ["Si", 0.1223, 0.625, 0.1349], ["Ge", 0.3778, 0.875, 0.1349], ["Si", 0.6223, 0.125, 0.1349], ["Ge", 0.8778, 0.375, 0.1349], ["Si", 0.6223, 0.625, 0.1349], ["Ge", 0.8778, 0.875, 0.1349], ["Si", 0.0012, 0.0001, 0.0904], ["Ge", 0.2498, 0.2469, 0.09], ["Si", 0.0018, 0.4985, 0.0874], ["Ge", 0.2532, 0.7421, 0.0904], ["Si", 0.5058, 0.996, 0.0903], ["Ge", 0.7494, 0.2525, 0.0883], ["Si", 0.5034, 0.5014, 0.0884], ["Ge", 0.7508, 0.745, 0.0889], ["Si", 0.1218, 0.3664, 0.0447], ["Ge", 0.3891, 0.1267, 0.0467], ["Si", 0.1177, 0.8615, 0.0506], ["Ge", 0.3839, 0.6283, 0.0414], ["Si", 0.6231, 0.3779, 0.0426], ["Ge", 0.8875, 0.1324, 0.0444], ["Si", 0.6205, 0.8663, 0.0455], ["Ge", 0.8775, 0.6239, 0.0403], ["Si", 0.0132, 0.2447, 0.9949], ["Ge", 0.2362, 0.0046, 0.0128], ["Si", 0.0063, 0.7504, 0.9988], ["Ge", 0.2689, 0.4715, 0.0021], ["Si", 0.5074, 0.2484, 0.9989], ["Ge", 0.7349, 0.0165, 0.0075], ["Si", 0.5157, 0.7438, 0.9945], ["Ge", 0.7205, 0.5253, 0.9927], ["O", 0.151, 0.2113, 0.5731], ["Ti", 0.2767, 0.1488, 0.5471], ["Al", 0.6534, 0.0826, 0.658], ["O", 0.7874, 0.7682, 0.9134], ["Al", 0.3353, 0.8929, 0.5224], ["O", 0.3905, 0.0897, 0.5864], ["O", 0.5429, 0.4721, 0.7662], ["O", 0.6582, 0.6162, 0.8612], ["Ti", 0.9071, 0.5137, 0.7534], ["O", 0.3762, 0.2743, 0.7316], ["O", 0.0192, 0.4642, 0.9007], ["O", 0.4478, 0.6765, 0.7331], ["O", 0.088, 0.6554, 0.9711], ["O", 0.22, 0.5301, 0.857], ["Al", 0.1155, 0.8723, 0.8702], ["O", 0.3744, 0.8613, 0.7868], ["O", 0.7286, 0.0046, 0.7945], ["O", 0.055, 0.9239, 0.82], ["Ti", 0.599, 0.5842, 0.7086], ["O", 0.1204, 0.6106, 0.4669], ["O", 0.9766, 0.9574, 0.4914], ["O", 0.4364, 0.6313, 0.8286], ["Ti", 0.0292, 0.9926, 0.5465], ["O", 0.1132, 0.2598, 0.8378], ["O", 0.944, 0.3876, 0.7204], ["O", 0.0351, 0.4856, 0.8005], ["O", 0.7599, 0.0055, 0.9495], ["O", 0.3639, 0.0291, 0.7154], ["Al", 0.3221, 0.8432, 0.925], ["O", 0.0157, 0.9072, 0.6666], ["Al", 0.8506, 0.1727, 0.6116], ["O", 0.3004, 0.5839, 0.6615], ["O", 0.6441, 0.6846, 0.7737], ["O", 0.9324, 0.8556, 0.9756], ["O", 0.1165, 0.2167, 0.7506], ["O", 0.3851, 0.353, 0.9908], ["O", 0.7387, 0.4734, 0.9358], ["Ti", 0.8427, 0.4285, 0.5329], ["Ti", 0.8841, 0.947, 0.8156], ["Ti", 0.3576, 0.0202, 0.777], ["O", 0.902, 0.3311, 0.575], ["O", 0.1575, 0.9776, 0.7497], ["Al", 0.1736, 0.5656, 0.8032], ["O", 0.6978, 0.0702, 0.7125], ["Ti", 0.0951, 0.1198, 0.7936], ["Al", 0.6215, 0.4891, 0.8953], ["O", 0.1738, 0.3407, 0.6827], ["Ti", 0.3445, 0.1976, 0.6812], ["O", 0.5006, 0.1544, 0.6606], ["O", 0.7908, 0.486, 0.7954], ["O", 0.4427, 0.9791, 0.4957], ["O", 0.7009, 0.2198, 0.6297], ["O", 0.6016, 0.081, 0.8787], ["Al", 0.376, 0.355, 0.9306], ["O", 0.2659, 0.9009, 0.8774], ["Ti", 0.2269, 0.9545, 0.6922], ["Ti", 0.8079, 0.7496, 0.7483], ["O", 0.582, 0.4445, 0.6771], ["O", 0.2148, 0.6569, 0.5793], ["O", 0.297, 0.6844, 0.9148], ["O", 0.9245, 0.0957, 0.5687], ["O", 0.5547, 0.3771, 0.5846], ["O", 0.2417, 0.9654, 0.9556], ["Ti", 0.7847, 0.1274, 0.7573], ["Al", 0.8727, 0.9054, 0.9244], ["O", 0.0292, 0.97, 0.9081], ["O", 0.5828, 0.8464, 0.8373], ["Ti", 0.8891, 0.3554, 0.925], ["Al", 0.6895, 0.8053, 0.6463], ["O", 0.0678, 0.7268, 0.8873], ["O", 0.0193, 0.2157, 0.9403], ["O", 0.4936, 0.0727, 0.7967], ["O", 0.83, 0.7754, 0.8122], ["Ti", 0.8867, 0.9771, 0.6911], ["O", 0.7246, 0.2565, 0.78], ["O", 0.2067, 0.0997, 0.6663], ["O", 0.2984, 0.2445, 0.9019], ["O", 0.52, 0.2585, 0.9439], ["O", 0.3713, 0.3319, 0.642], ["O", 0.2456, 0.4668, 0.9448], ["O", 0.8845, 0.332, 0.858], ["Ti", 0.1297, 0.6008, 0.9144], ["Ti", 0.4854, 0.745, 0.7917], ["Ti", 0.5544, 0.3235, 0.6369], ["O", 0.9394, 0.5828, 0.5583], ["Ti", 0.3924, 0.4033, 0.7673], ["O", 0.5983, 0.688, 0.6648], ["O", 0.9779, 0.2355, 0.642], ["Al", 0.2701, 0.2407, 0.8475], ["O", 0.4515, 0.8271, 0.9586], ["O", 0.593, 0.9363, 0.6355], ["O", 0.8106, 0.0303, 0.6411], ["Ti", 0.7269, 0.7694, 0.8611], ["O", 0.7494, 0.3214, 0.5031], ["O", 0.9178, 0.8948, 0.7512], ["O", 0.1219, 0.1217, 0.4613], ["O", 0.357, 0.3462, 0.8181], ["O", 0.8021, 0.7658, 0.6076], ["Al", 0.2987, 0.6477, 0.7152], ["O", 0.6166, 0.1281, 0.9933], ["O", 0.4909, 0.4789, 0.5021], ["O", 0.2824, 0.7723, 0.4957], ["O", 0.6303, 0.624, 0.4602], ["O", 0.9275, 0.1109, 0.8005], ["Ti", 0.4319, 0.9553, 0.6152], ["O", 0.0251, 0.6645, 0.6377], ["Al", 0.0288, 0.3914, 0.8477], ["O", 0.7746, 0.8342, 0.6947], ["O", 0.6351, 0.4019, 0.8479], ["O", 0.2129, 0.9963, 0.5359], ["Al", 0.3616, 0.5834, 0.8768], ["O", 0.6065, 0.638, 0.9773], ["Ti", 0.6501, 0.1406, 0.9283], ["O", 0.404, 0.8437, 0.5727], ["O", 0.9235, 0.1253, 0.7157], ["O", 0.7821, 0.7623, 0.5105], ["Al", 0.6379, 0.5379, 0.8079], ["O", 0.9637, 0.6753, 0.7487], ["O", 0.2686, 0.5288, 0.7568], ["Al", 0.5539, 0.508, 0.553], ["O", 0.7694, 0.2417, 0.921], ["O", 0.3045, 0.2408, 0.4996], ["Al", 0.0702, 0.5911, 0.5917], ["O", 0.1983, 0.7736, 0.7169], ["O", 0.4619, 0.4808, 0.9048], ["Al", 0.1132, 0.0749, 0.9381], ["Al", 0.7639, 0.3444, 0.8235], ["O", 0.2582, 0.1034, 0.8167], ["O", 0.9145, 0.3635, 0.9831], ["O", 0.3261, 0.8663, 0.649], ["Al", 0.6012, 0.0052, 0.8295], ["O", 0.4609, 0.606, 0.5839], ["O", 0.0149, 0.8604, 0.5766], ["Ti", 0.0364, 0.2648, 0.6996], ["Ti", 0.3446, 0.6922, 0.6066], ["Al", 0.2484, 0.4364, 0.6463], ["O", 0.1296, 0.4435, 0.606], ["O", 0.9521, 0.4436, 0.488], ["Al", 0.8094, 0.6781, 0.5572], ["O", 0.7137, 0.5448, 0.5513], ["O", 0.8213, 0.9438, 0.8688], ["O", 0.1538, 0.7206, 0.7998], ["O", 0.1238, 0.1169, 0.9948], ["Ti", 0.0869, 0.815, 0.7611], ["Al", 0.0482, 0.3083, 0.5971], ["O", 0.7748, 0.5921, 0.7202], ["O", 0.6193, 0.1254, 0.4706], ["Al", 0.9638, 0.8, 0.6256]]}, "structure_after_r2scan": {"lattice_angstrom": [[11.106, 0.0, 0.0], [0.0, 11.106, 0.0], [0.0, 0.0, 30.871]], "sites_fractional": [["Si", 0.0228, 0.0215, 0.4454], ["Ge", 0.2375, 0.2295, 0.4448], ["Si", 0.0204, 0.5175, 0.4482], ["Ge", 0.2222, 0.7278, 0.4462], ["Si", 0.5179, 0.0281, 0.4533], ["Ge", 0.7198, 0.2433, 0.4517], ["Si", 0.5254, 0.5254, 0.4525], ["Ge", 0.7417, 0.7409, 0.454], ["Si", 0.1226, 0.3773, 0.4048], ["Ge", 0.3847, 0.1221, 0.4027], ["Si", 0.1177, 0.8744, 0.4026], ["Ge", 0.3793, 0.6235, 0.407], ["Si", 0.6131, 0.3791, 0.4055], ["Ge", 0.8733, 0.132, 0.4079], ["Si", 0.6215, 0.8803, 0.4105], ["Ge", 0.8798, 0.6286, 0.406], ["Si", 0.0006, 0.2508, 0.3605], ["Ge", 0.2487, 0.9979, 0.3593], ["Si", 0.9996, 0.7493, 0.3586], ["Ge", 0.2507, 0.5003, 0.3602], ["Si", 0.5022, 0.2521, 0.3587], ["Ge", 0.7462, 0.001, 0.3621], ["Si", 0.5035, 0.7526, 0.3621], ["Ge", 0.7476, 0.5004, 0.3612], ["Si", 0.1223, 0.125, 0.3148], ["Ge", 0.3778, 0.375, 0.3148], ["Si", 0.1223, 0.625, 0.3148], ["Ge", 0.3778, 0.875, 0.3148], ["Si", 0.6223, 0.125, 0.3148], ["Ge", 0.8778, 0.375, 0.3148], ["Si", 0.6223, 0.625, 0.3148], ["Ge", 0.8778, 0.875, 0.3148], ["Si", 0.0027, 0.0, 0.2698], ["Ge", 0.2472, 0.25, 0.2698], ["Si", 0.0027, 0.5, 0.2698], ["Ge", 0.2472, 0.75, 0.2698], ["Si", 0.5027, 0.0, 0.2698], ["Ge", 0.7472, 0.25, 0.2698], ["Si", 0.5027, 0.5, 0.2698], ["Ge", 0.7472, 0.75, 0.2698], ["Si", 0.1223, 0.375, 0.2248], ["Ge", 0.3778, 0.125, 0.2248], ["Si", 0.1223, 0.875, 0.2248], ["Ge", 0.3778, 0.625, 0.2248], ["Si", 0.6223, 0.375, 0.2248], ["Ge", 0.8778, 0.125, 0.2248], ["Si", 0.6223, 0.875, 0.2248], ["Ge", 0.8778, 0.625, 0.2248], ["Si", 0.0027, 0.25, 0.1799], ["Ge", 0.2472, 0.0, 0.1799], ["Si", 0.0027, 0.75, 0.1799], ["Ge", 0.2472, 0.5, 0.1799], ["Si", 0.5027, 0.25, 0.1799], ["Ge", 0.7472, 0.0, 0.1799], ["Si", 0.5027, 0.75, 0.1799], ["Ge", 0.7472, 0.5, 0.1799], ["Si", 0.1223, 0.125, 0.1349], ["Ge", 0.3778, 0.375, 0.1349], ["Si", 0.1223, 0.625, 0.1349], ["Ge", 0.3778, 0.875, 0.1349], ["Si", 0.6223, 0.125, 0.1349], ["Ge", 0.8778, 0.375, 0.1349], ["Si", 0.6223, 0.625, 0.1349], ["Ge", 0.8778, 0.875, 0.1349], ["Si", 0.0002, 0.0011, 0.0907], ["Ge", 0.2491, 0.2476, 0.0899], ["Si", 1.0, 0.4989, 0.0871], ["Ge", 0.2523, 0.743, 0.0909], ["Si", 0.5041, 0.9974, 0.09], ["Ge", 0.7482, 0.2538, 0.0886], ["Si", 0.5017, 0.5031, 0.0884], ["Ge", 0.7491, 0.7462, 0.0888], ["Si", 0.12, 0.3661, 0.0439], ["Ge", 0.3888, 0.1287, 0.0452], ["Si", 0.118, 0.8632, 0.0508], ["Ge", 0.3806, 0.6293, 0.0408], ["Si", 0.6221, 0.3797, 0.0427], ["Ge", 0.8849, 0.1323, 0.0441], ["Si", 0.6188, 0.8674, 0.0446], ["Ge", 0.8758, 0.6254, 0.0397], ["Si", 0.0107, 0.2439, 0.9946], ["Ge", 0.2349, 0.0055, 0.013], ["Si", 0.004, 0.7555, 0.9995], ["Ge", 0.2678, 0.4714, 0.0021], ["Si", 0.5086, 0.2529, 0.9982], ["Ge", 0.732, 0.0177, 0.0071], ["Si", 0.5133, 0.7442, 0.9943], ["Ge", 0.717, 0.5279, 0.9928], ["O", 0.1588, 0.2279, 0.5738], ["Ti", 0.2765, 0.1569, 0.5466], ["Al", 0.6531, 0.0929, 0.6568], ["O", 0.7874, 0.7702, 0.9122], ["Al", 0.3309, 0.9001, 0.5214], ["O", 0.3937, 0.0959, 0.5853], ["O", 0.5456, 0.4798, 0.7654], ["O", 0.6562, 0.6214, 0.8594], ["Ti", 0.9114, 0.5222, 0.7531], ["O", 0.3788, 0.2857, 0.7295], ["O", 0.0197, 0.4688, 0.9014], ["O", 0.4477, 0.6826, 0.7322], ["O", 0.0853, 0.6614, 0.9706], ["O", 0.2183, 0.5295, 0.8555], ["Al", 0.1137, 0.8723, 0.8697], ["O", 0.377, 0.8681, 0.785], ["O", 0.7295, 0.0133, 0.7943], ["O", 0.0543, 0.9276, 0.8194], ["Ti", 0.5999, 0.5924, 0.7079], ["O", 0.1193, 0.6136, 0.4654], ["O", 0.9751, 0.9599, 0.4899], ["O", 0.4302, 0.6388, 0.8278], ["Ti", 0.0281, 0.9895, 0.5449], ["O", 0.1174, 0.2673, 0.8363], ["O", 0.9508, 0.3997, 0.718], ["O", 0.0363, 0.4923, 0.7995], ["O", 0.7592, 0.0098, 0.9487], ["O", 0.3694, 0.037, 0.7157], ["Al", 0.3192, 0.8463, 0.9247], ["O", 0.0085, 0.9129, 0.664], ["Al", 0.8518, 0.1817, 0.609], ["O", 0.2999, 0.5891, 0.6612], ["O", 0.6447, 0.6902, 0.7724], ["O", 0.9314, 0.8588, 0.9746], ["O", 0.1177, 0.2219, 0.7493], ["O", 0.3846, 0.3551, 0.9895], ["O", 0.7395, 0.4762, 0.9349], ["Ti", 0.8403, 0.4315, 0.5311], ["Ti", 0.8841, 0.953, 0.8155], ["Ti", 0.3622, 0.0276, 0.777], ["O", 0.9006, 0.3322, 0.574], ["O", 0.1594, 0.9843, 0.7491], ["Al", 0.1754, 0.5721, 0.8024], ["O", 0.6987, 0.0786, 0.7113], ["Ti", 0.0976, 0.1282, 0.7935], ["Al", 0.6226, 0.4941, 0.8945], ["O", 0.181, 0.3347, 0.6796], ["Ti", 0.343, 0.2102, 0.6791], ["O", 0.5017, 0.1666, 0.6596], ["O", 0.7936, 0.4921, 0.7941], ["O", 0.4382, 0.9842, 0.4942], ["O", 0.7019, 0.229, 0.6282], ["O", 0.5969, 0.0811, 0.8793], ["Al", 0.3789, 0.362, 0.9302], ["O", 0.2637, 0.9024, 0.8765], ["Ti", 0.2368, 0.9601, 0.693], ["Ti", 0.8083, 0.7564, 0.747], ["O", 0.5824, 0.453, 0.6766], ["O", 0.2136, 0.664, 0.5798], ["O", 0.2926, 0.688, 0.9134], ["O", 0.932, 0.0983, 0.5686], ["O", 0.5553, 0.3833, 0.5831], ["O", 0.2363, 0.9658, 0.955], ["Ti", 0.7861, 0.1339, 0.7565], ["Al", 0.8698, 0.9084, 0.9242], ["O", 0.0248, 0.9694, 0.9068], ["O", 0.5837, 0.8513, 0.8355], ["Ti", 0.8876, 0.359, 0.9243], ["Al", 0.6874, 0.8129, 0.6453], ["O", 0.0647, 0.7269, 0.8856], ["O", 0.0182, 0.2139, 0.9399], ["O", 0.4986, 0.0804, 0.7959], ["O", 0.8295, 0.7822, 0.8107], ["Ti", 0.8846, 0.9851, 0.6895], ["O", 0.7311, 0.2664, 0.7781], ["O", 0.2144, 0.0993, 0.664], ["O", 0.3054, 0.2536, 0.9002], ["O", 0.5241, 0.2662, 0.9433], ["O", 0.3743, 0.3425, 0.6399], ["O", 0.2468, 0.4726, 0.9442], ["O", 0.8911, 0.3389, 0.8563], ["Ti", 0.1279, 0.6057, 0.9157], ["Ti", 0.4855, 0.7501, 0.7912], ["Ti", 0.5563, 0.3325, 0.6357], ["O", 0.9379, 0.588, 0.5581], ["Ti", 0.3944, 0.4123, 0.7659], ["O", 0.5967, 0.6961, 0.664], ["O", 0.978, 0.2427, 0.6412], ["Al", 0.2743, 0.2478, 0.8466], ["O", 0.4489, 0.8256, 0.9575], ["O", 0.5927, 0.9452, 0.6346], ["O", 0.8089, 0.0401, 0.6396], ["Ti", 0.7272, 0.7738, 0.8602], ["O", 0.75, 0.3237, 0.5013], ["O", 0.9173, 0.9029, 0.7501], ["O", 0.1232, 0.1211, 0.4595], ["O", 0.3601, 0.3523, 0.8161], ["O", 0.7982, 0.7718, 0.6062], ["Al", 0.2986, 0.6543, 0.7144], ["O", 0.6151, 0.1304, 0.9915], ["O", 0.4882, 0.485, 0.5006], ["O", 0.2748, 0.7798, 0.4955], ["O", 0.6323, 0.6225, 0.4579], ["O", 0.9306, 0.1155, 0.7988], ["Ti", 0.4322, 0.9609, 0.6134], ["O", 0.0208, 0.67, 0.6379], ["Al", 0.0353, 0.4006, 0.8483], ["O", 0.7729, 0.842, 0.6935], ["O", 0.6392, 0.4074, 0.8467], ["O", 0.2091, 0.0036, 0.5369], ["Al", 0.3583, 0.5863, 0.8762], ["O", 0.6043, 0.6392, 0.9754], ["Ti", 0.6505, 0.1451, 0.9278], ["O", 0.4013, 0.8499, 0.5714], ["O", 0.924, 0.1342, 0.7141], ["O", 0.7808, 0.7651, 0.5086], ["Al", 0.6411, 0.5424, 0.8068], ["O", 0.9652, 0.6837, 0.7476], ["O", 0.2675, 0.5357, 0.7554], ["Al", 0.5528, 0.5137, 0.551], ["O", 0.7703, 0.2439, 0.9168], ["O", 0.3024, 0.2423, 0.4982], ["Al", 0.0675, 0.5992, 0.5916], ["O", 0.1993, 0.7811, 0.7162], ["O", 0.4627, 0.4866, 0.9031], ["Al", 0.1054, 0.0703, 0.9394], ["Al", 0.7688, 0.3504, 0.8231], ["O", 0.2618, 0.1107, 0.8158], ["O", 0.912, 0.3616, 0.9819], ["O", 0.3303, 0.8703, 0.6487], ["Al", 0.6027, 0.0099, 0.8297], ["O", 0.4603, 0.6123, 0.5828], ["O", 0.0119, 0.8555, 0.5741], ["Ti", 0.0357, 0.2707, 0.6987], ["Ti", 0.3449, 0.6986, 0.6062], ["Al", 0.2482, 0.4425, 0.6451], ["O", 0.1268, 0.4529, 0.6065], ["O", 0.9516, 0.449, 0.4876], ["Al", 0.8082, 0.6823, 0.5554], ["O", 0.7122, 0.5494, 0.5493], ["O", 0.8171, 0.9469, 0.8679], ["O", 0.1557, 0.7269, 0.7988], ["O", 0.1177, 0.1138, 0.9953], ["Ti", 0.088, 0.8234, 0.7609], ["Al", 0.0477, 0.3172, 0.5965], ["O", 0.7767, 0.6006, 0.7192], ["O", 0.6186, 0.1255, 0.4692], ["Al", 0.9588, 0.804, 0.6242]]}, "definitions": "The barrier for holes is the channel's valence edge less the insulator's, and that for electrons is the insulator's conduction edge less the channel's. By our own rule, the glass's valence edge passes over one filled level for every 20 anions, which in oxides usually puts it 0.2 to 0.7 eV under the highest, and with nitrogen can put it further. Its conduction edge passes over up to as many empty levels that are spread over fewer than ten atoms.", "run_times": ["r²SCAN and HSE06 on the channel's crystal in our DFT code (8 atoms): 40 s on 16 vCPUs (AMD EPYC).", "melt, quench and vibrations of the glass with PET-MAD, 6 runs (110 atoms): 818 to 1,363 s each on 4 vCPUs (Intel Xeon).", "r²SCAN relaxation of the glass in our DFT code, 6 runs (110 atoms): 114 to 442 s each on 16 vCPUs (AMD EPYC, Intel Xeon).", "levels of the glass in our DFT code, once with HSE06 and twice with dielectric-dependent PBE0, 6 runs (110 atoms): 258 to 387 s each on 16 vCPUs (AMD EPYC, Intel Xeon).", "melt and quench of the insulator on the channel with PET-MAD, 10 runs (236 atoms): 1,101 to 1,605 s each on 16 vCPUs (AMD EPYC).", "r²SCAN relaxation of the stack in our DFT code, 10 runs (236 atoms): 175 to 924 s each on 16 vCPUs (AMD EPYC, Intel Xeon)."]}